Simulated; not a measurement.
{"formula": "Pa2Pt4BeSi3", "space_group": "P-4m2", "property": "electric field gradients and quadrupole couplings", "method": {"name": "r²SCAN", "program": "dft", "known_error": "These runs use's own PAW data, which differ from the ground state's."}, "notes": ["The gradients are for atoms at rest. Vzz is the tensor's principal value of largest size. A coupling is the size of eQVzz/h, for the isotope's tabulated quadrupole moment Q (Stone, IAEA, INDC(NDS)-0833, 2021). A site's number counts its element's sites in the structure's order.", "Spin–orbit coupling is left out, which can move the gradients at and beside Pa and Pt. In our tests it moved some heavy elements' by next to nothing, and Bi's in Bi₂Se₃ by over half.", "The remaining notes are on the crystal's structure and ground state.", "Few compounds of Pa have been made, so a missing competing phase is likelier than usual.", "DFT can miss strong correlation in the 5f bands of protactinium, so the real states at the Fermi level may be quite different."], "caution": "Some of these results are doubtful; see the notes after them.", "structure": {"cell": {"a": 4.149, "c": 9.742}, "sites": [["Pa", "2g", 0, 0.5, 0.2598], ["Pt", "1a", 0, 0, 0], ["Pt", "1b", 0.5, 0.5, 0], ["Pt", "2g", 0, 0.5, 0.6244], ["Be", "1c", 0.5, 0.5, 0.5], ["Si", "1d", 0, 0, 0.5], ["Si", "2g", 0, 0.5, 0.8652]], "relaxed_in": "r²SCAN", "starting_structure": "a calculated one from the Alexandria database"}, "values": {"sites": {"Pa": {"Vzz_1e21_V_per_m2": null}, "Pt1": {"Vzz_1e21_V_per_m2": -15.8, "asymmetry": 0.0, "Vzz_axis": "along c"}, "Pt2": {"Vzz_1e21_V_per_m2": -15.9, "asymmetry": 0.0, "Vzz_axis": "along c"}, "Pt3": {"Vzz_1e21_V_per_m2": 3.43, "asymmetry": 0.5, "Vzz_axis": "along c (towards a neighbouring Si)"}, "Be": {"Vzz_1e21_V_per_m2": -0.23, "asymmetry": 0.0, "isotope": "9Be", "quadrupole_coupling_size_MHz": 0.293, "highest_NQR_line_MHz": 0.147}, "Si1": {"Vzz_1e21_V_per_m2": -1.24, "asymmetry": 0.0}, "Si2": {"Vzz_1e21_V_per_m2": -0.57, "asymmetry": 0.77}}}, "ground_state": {"method": "r²SCAN", "program": "dft", "energy_above_hull_meV_per_atom": 0, "magnetic_order": "none"}, "notes_on_the_results": {"notes": ["In 10²¹ V/m², Vzz comes out as +14.6 (asymmetry 0.69) at Pa. That isn't given as a value, since the f shell may be partly filled, and this calculation can't be relied on for which of its orbitals are filled.", "By Löwdin's projections in the DFT code, Pt1's d orbitals hold 8.91 electrons, and dxy + dx²−y² − (dxz + dyz)/2 − dz² is +0.08, with z along the axis of Vzz; Pt2's d orbitals hold 8.91 electrons, and dxy + dx²−y² − (dxz + dyz)/2 − dz² is +0.08, with z along the axis of Vzz; Pt3's d orbitals hold 8.80 electrons, and dxy + dx²−y² − (dxz + dyz)/2 − dz² is −0.02, with z along the axis of Vzz. These counts move charge from anions to cations, so they compare only between sites with like neighbours, and to about 0.03 electron. A positive imbalance makes Vzz more positive, but uneven p orbitals, which aren't counted, often outweigh it.", "The gradient at Pt1, Pt2 and Pt3 is what is left of large parts that cancel.", "At Be, Si1 and Si2, a coarser mesh of k-points may change the gradient by up to a quarter, or by 0.04 × 10²¹ V/m² where it is small.", "We haven't compared a gradient at Pt1, Pt2 and Pt3 with measurement, so the known error doesn't cover it."]}, "run_times": {"this_property": ["r²SCAN single point with electric field gradients (10 atoms, 2,352 k-points): 62 s on 4 vCPUs (Intel Xeon).", "r²SCAN single point with electric field gradients on a coarser k-mesh as a check (10 atoms, 1,152 k-points): 44 s on 4 vCPUs (Intel Xeon).", "r²SCAN single point (10 atoms, 576 k-points): 77 s on 4 vCPUs (Intel Xeon).", "Together these used 12 vCPU-minutes."]}}